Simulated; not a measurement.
{"formula": "SO3", "space_group": "P2_1/c", "property": "point defect", "of": {"defect": "O vacancy", "site": ["O", "4e", 0.2977, 0.6473, 0.7059]}, "method": {"name": "r²SCAN+rVV10 supercell at one k-point, searched from several starting structures in PBEsol, corrected for its size, and set against HSE06's band edges", "program": "VASP 6.6.1, with our DFT code for the band edges and the permittivity, and pydefect 0.10.1 for the correction", "known_error": "Seven anion vacancies' levels were 0.6 eV from measured ones on average; formation energies were 0.5 eV off for Schottky and Frenkel pairs, nearly all in halides, and a like calculation of neutral oxygen vacancies was 0.8 eV off."}, "notes": ["Charges from +2 to −4 were calculated, in a supercell of 64 atoms whose images lie 9.7 Å apart. There, at one mean-value k-point, away from Γ, VASP relaxed 16 defect structures with PBEsol, and then, with r²SCAN+rVV10, the best at each charge that the defect held. A relaxation stops, often at its first step in the second functional, once it is predicted to gain under 4 meV more in the first or 8 meV in the second, and that gain is counted. One that runs out of steps may have up to 50 meV left. The size correction (after Kumagai and Oba) uses a static permittivity of 2.6 to 9.7 by axis. Of two sites it is on the one that is lowest at a charge of +2, by 0.02 eV in PBEsol. Its other charges were started only there, and on another site its levels may differ.", "Only the nearest neighbours are listed, so longer bonds may be left out.", "The remaining notes are on the crystal's structure and ground state.", "The gap in r²SCAN+rVV10 is typically 20 to 30% too narrow, by our tests."], "caution": "Some of these results are doubtful; see the notes after them.", "values": {"stable_charges": null, "transition_levels": null, "formation_energy_with_fermi_level_at_valence_band_top_eV": null, "formation_energy_with_fermi_level_in_mid_gap_eV": null}, "structure": {"cell": {"a": 6.062, "b": 4.03, "c": 8.849, "beta": 109.94}, "sites": [["S", "4e", 0.1807, 0.0239, 0.295], ["O", "4e", 0.0029, 0.2269, 0.6645], ["O", "4e", 0.2868, 0.196, 0.4403], ["O", "4e", 0.2977, 0.6473, 0.7059]], "relaxed_in": "r²SCAN+rVV10", "starting_structure": "a measured one from the Crystallography Open Database"}, "ground_state": {"method": "r²SCAN+rVV10", "program": "our DFT code", "energy_above_hull_meV_per_atom": 0, "magnetic_order": "none"}, "notes_on_the_results": {"notes": ["The band edges are HSE06's, by our DFT code, 7.5 eV apart. Aligned by the mean electrostatic potential, HSE06's valence-band top lies 0.84 eV below r²SCAN+rVV10's, and its conduction-band bottom 0.63 eV above r²SCAN+rVV10's, whose gap is 6.02 eV with the supercell's settings. Unless it is said below, a deep level stays put while those edges move, so its depth changes by that edge's shift.", "The defect's levels aren't settled, since at a charge of −3 and −4 the whole cell rearranged. Started from the same rearrangement, the perfect supercell gains nothing that matters in PBEsol, so the rearrangement is the defect's own, and reaches too far for this cell.", "The study goes on without counting those runs of the defect, so none of the numbers below is settled. That leaves no calculated state at a charge of −4, though one there may be stable. It may lie far lower, so any formation energy below may be far too high, and any charge beyond those that were calculated is a guess. As the Fermi level rises through the gap, the defect's charge goes from +1 to 0, then −2, then −3. (+1/0) lies 0.87 eV above the valence-band top and 6.61 eV below the conduction-band bottom. (0/−2) lies 4.49 eV above the valence-band top and 3.00 eV below the conduction-band bottom. It takes more than one electron at once (negative U), and there the charge −1 lies 0.62 eV higher. (−2/−3) lies 6.40 eV above the valence-band top and 1.09 eV below the conduction-band bottom.", "At a charge of +1, with one unpaired electron and 81% of the atoms' spin on two O and one S, its nearest S (at first 1.41 Å away) moves about 0.1 Å outwards. At a charge of 0, its nearest S (at first 1.41 Å away) moves about 0.05 Å inwards. At a charge of −2, one O atom nearby moves 1.0 Å, to lie between two empty sites, and then has 1 S at 1.44 Å, while 2 other O atoms move 0.8 to 1.0 Å. At a charge of −3, with one unpaired electron and 87% of the atoms' spin on one S and one O, one S atom nearby moves 1.0 Å, and then has 2 O at 1.44 Å, while one other S atom moves 0.5 Å.", "Formation energy, not settled: 0.27 eV with the Fermi level in mid-gap (−0.61 eV at the valence-band top and −6.81 eV at the conduction-band bottom), under the conditions of growth that favour the defect most, with a chemical potential, counted from the element at 0 K, of −1.46 eV for O, in equilibrium with solid SO₂ from the Materials Project. Under the conditions that favour it least, it costs 0.36 eV more. Where the energy is below zero, the defect would form until it had moved the Fermi level.", "At a charge of −3 the defect can capture a hole from the valence-band top, which frees 6.40 eV. Its luminescence isn't settled, since its levels aren't, so these numbers are only for information. The atoms then move, by 6.9 amu^½ Å in mass-weighted distance, and give 1.45 eV to phonons, so the emission peaks at 4.95 eV. Of that relaxation, 0.21 eV is the correction for the cell's size, mostly for the ions' polarisation beyond it. The motion and its forces are only those within the cell. By the forces that set off that motion, the phonons' mean energy is 52 meV, and so the Huang–Rhys factor is 28. That makes the band 0.65 eV wide at half its height in the cold, and 0.74 eV at 300 K. The two states' parabolas cross 4.2 eV up, which is the classical barrier to capture without light. Any error in HSE06's gap passes into these energies.", "At a charge of −3 and −4 at least one starting structure didn't settle, or rearranged the whole cell, and is left out. It didn't settle on every site, so a lower one may have been missed. At a charge of −3 the defect has more electrons than its kind usually holds. The extra electrons may be trapped on the host's atoms beside it, and no run shows whether they would be lower if trapped far away.", "These further numbers aren't settled. States at a charge of −3 and −4 aren't counted, since the whole cell rearranged. If they are counted, then by r²SCAN+rVV10's own states, at +2, +1, 0, −1, −2, −3 and −4, (0/−4) lies 3.15 eV below the conduction-band bottom, and the uncounted state at a charge of −3 misses being stable by 0.18 eV.", "The remaining notes are on the crystal's structure and ground state.", "Its volume ends 8% smaller than in the measured structure from which it began. The calculation leaves out thermal and zero-point expansion."]}, "run_times": {"this_property": ["Our DFT code, r²SCAN single point (16 atoms, 50 k-points): 6 s on 4 vCPUs (AMD EPYC).", "Our DFT code, r²SCAN single point (16 atoms, 200 k-points): 7 s on 16 vCPUs (AMD EPYC).", "Our DFT code, r²SCAN single point with band energies (16 atoms, 50 k-points, bands at 112 k-points): 8 s on 16 vCPUs (AMD EPYC).", "Our DFT code, r²SCAN single point with band energies, 2 runs (16 atoms): 10 s (50 k-points, bands at 21 k-points) and 11 s (96 k-points, bands at 4 k-points) on 4 vCPUs (AMD EPYC).", "Our DFT code, HSE06 single point with band energies (16 atoms, 45 k-points, bands at 1 k-point): 40 s on 16 vCPUs (AMD EPYC).", "Our DFT code, r²SCAN DFPT Γ-point phonons, permittivity and Born charges with their ground state (16 atoms, 50 k-points, further k-points of its own for the field's response): 22 s on 16 vCPUs (AMD EPYC).", "pydefect, finite-size charge corrections, 23 runs: 2 to 3 s each on 4 vCPUs, summing to 62 s.", "Its runs, timed or not, include those on the perfect crystal, and any on an element, but not those behind its hull of competing phases."]}}